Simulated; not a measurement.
{"formula": "PrRh2B2C", "space_group": "I4/mmm", "property": "orbital make-up of the electronic states", "method": {"name": "r²SCAN, with Löwdin's projections of the states", "program": "our DFT code", "known_error": "In our tests on 61 crystals, our DFT code and VASP agreed within 0.05 eV on a centre and 1 point on a share nine times in ten, but another choice of orbitals often changes a share by 10 to 60% of itself, and typically moves a centre by 0.1 eV, or by 0.3 for an early metal's d and 0.7 for a metal's p."}, "notes": ["Our DFT code projects the states on free atoms' orbitals, made orthogonal by Löwdin's method, and our own script averages over energy, so counts and shares are approximate.", "A shell's centre is the mean energy of the middle 80% of its filled states, over all its element's atoms, and its marks are the means around their 10% and 90% points. Its count includes its share of the bonds, so a formally empty shell has one too.", "Energies are from the Fermi level, and states are counted down to −12 eV, or −17 for Pr 5d, B 2p and C 2p. A shell may have gaps between its marks, so its centre is a mean and needn't be a level. Weight in a distant band can pull a mark far out, and the centre too.", "Densities of states are of both spins, and are converged to about 5%, except beside narrow peaks and in dips. Those at the Fermi level are averaged over about 0.1 eV, so beside a steep edge they take in its tail.", "The rest of the states lies in shells that aren't named, such as most elements' outer s, or in no orbital, as between the atoms. Most metals' empty p shells aren't projected on, so their neighbours' counts and shares take in part of that weight.", "The d shell of Pr is wide enough to take in part of the neighbours' states, so its weight in the filled states and at the Fermi level can be too high.", "The remaining notes are on the crystal's structure and ground state.", "Pr is calculated as trivalent, with its 4f electrons held in the core, so their moment and levels are left out. Its PAW file is pslibrary's, regenerated with an added f projector that was set by agreement with VASP."], "values": {"filled_shells": {"Pr 5d": {"electrons_per_atom": 1.8, "centre_eV": -2.98, "lower_mark_eV": -9.0, "upper_mark_eV": -0.5}, "Rh 4d": {"electrons_per_atom": 8.2, "centre_eV": -2.51, "lower_mark_eV": -5.2, "upper_mark_eV": -0.7}, "B 2p": {"electrons_per_atom": 2.4, "centre_eV": -4.3, "lower_mark_eV": -8.0, "upper_mark_eV": -1.6}, "C 2p": {"electrons_per_atom": 3.3, "centre_eV": -4.07, "lower_mark_eV": -8.9, "upper_mark_eV": -0.6}}, "states_at_the_fermi_level_per_eV_per_atom": 0.31, "mean_states_per_eV_per_atom_in_ranges_from_the_fermi_level": {"−1.5 to 0 eV": 0.84, "−0.3 to 0 eV": 0.4, "0 to 0.3 eV": 0.26, "0 to 1.5 eV": 0.19}, "shares_at_the_fermi_level_percent": {"Rh 4d": 45, "B 2p": 18, "C 2p": 16, "Pr 5d": 15, "the rest": 8}, "states_at_the_fermi_level_per_eV_per_atom_of_its_element": {"Pr 5d": 0.28, "Rh 4d": 0.42, "B 2p": 0.17, "C 2p": 0.3}}, "structure": {"cell": {"a": 3.861, "c": 10.287}, "sites": [["Pr", "2a", 0, 0, 0], ["Rh", "4d", 0, 0.5, 0.25], ["B", "4e", 0, 0, 0.3541], ["C", "2b", 0, 0, 0.5]], "relaxed_in": "r²SCAN", "starting_structure": "a calculated one from the Materials Project"}, "ground_state": {"method": "r²SCAN", "program": "our DFT code", "energy_above_hull_meV_per_atom": 0, "magnetic_order_without_4f_moments": "none"}, "notes_on_the_results": {"notes": ["Within 1.5 eV of the Fermi level the density of states, per eV and atom and averaged over about 0.1 eV, is highest (1.16) at −0.80 eV. It stays above half of that from −1.93 to −0.38 eV. Within 1.5 eV of the Fermi level it is lowest (0.15) at +0.70 eV."]}, "run_times": {"this_property": ["Our DFT code, r²SCAN single point with density of states (6 atoms, 10×10×10 k-mesh, 18×18×18 k-mesh for the density of states): 11 s on 16 vCPUs (AMD EPYC)."]}}